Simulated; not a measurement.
{"material": "amorphous Si₃₄Ge₂₇Te₃₉", "family": "selector and phase-change alloys", "design": {"base": "Te", "second": "Ge", "second_percent": 27, "third": "Si", "third_percent": 34, "fourth": null, "fourth_percent": 0}, "nominal_atomic_percent": {"Ge": 27.0, "Si": 34.0, "Te": 39.0}, "method": "One cell of this glass, which learned potentials quenched from the melt and DFT then relaxed. One cell's values scatter about the glass's. The melts were cooled under a load, which was chosen to bring six trial glasses near their measured densities. So fast a quench leaves more disorder than a real glass has, and the composition may really crystallise or unmix. VASP then calculated the cells in r²SCAN+rVV10 at one k-point, without spin. A cell counts as relaxed if no force is over 0.15 eV/Å. A learned potential proposes how the ions follow a strain or a field, and directions in which it slides are pinned. That can leave one cell's modulus a fifth too high. The moduli are Voigt's averages, an upper bound. Neighbours are counted within 0.4 Å of the sum of their covalent radii but not across four-membered rings, and their means are over the atoms. The mean bond length averages each kind of bond's median. The formation energy is from the elements' crystals and molecules, whose runs had their own cutoff and k-meshes, with no correction. The electrons' responses are plain r²SCAN's. The spectrum is of independent electrons on a finer mesh, with the empty bands raised by HSE06's shift. Tauc's line is fitted where α is 100,000 to 400,000 per cm. The index is at 1550 nm, from that spectrum alone. The index leaves out the defects' absorption, below the Tauc gap or under 0.25 eV in r²SCAN. A nearly gapless cell's index can be a fifth from the others'.", "check_against_measurements": {"summary": "Against measurements on chalcogenide films and glasses, this method's mean error, and its root-mean-square error in a change, were: density 3% low and 4% (32 cases, and 1 with no value); Young's modulus 14% low and 20% (32 cases); index 7% high and 11% (18 cases); dielectric constant κ 4% high and 24% (8 cases, and 2 with no value); Tauc gap 22% low and 29% (27 cases). Over amorphous materials of all sorts, they were 1% high and 2% for 50 bond lengths, and 1% high and 13% for 53 coordination numbers. Between like materials the Tauc gap did no better than predicting no change. There were too few cases to judge dielectric constant κ. No formation energy or thermal conductivity was compared.", "properties": {"density": {"bar": "met", "least_change_taken_as_resolved": "10%"}, "Young's modulus": {"bar": "missed, with an error in a change of 20%, against a bar of 13% and 44% for predicting no change", "least_change_taken_as_resolved": "22%"}, "refractive index": {"bar": "missed, with an error in a change of 11%, against a bar of 3.5% and 22% for predicting no change", "least_change_taken_as_resolved": "13%"}, "mean bond length": {"bar": "missed, with an error in a change of 2.7% among films, against a bar of 2% and 22% for predicting no change", "least_change_taken_as_resolved": "4%"}, "mean coordination number": {"bar": "missed, with an error in a change of 13% (15% among films), against a bar of 10% and 69% for predicting no change", "least_change_taken_as_resolved": "17%"}}, "failed": {"Tauc gap, between like materials": "an error in a change of 29%, against a bar of 9% and 24% for predicting no change"}}, "atoms_in_the_cell": {"Ge": 27, "Si": 34, "Te": 39}, "density_g_per_cm3": 4.619, "youngs_modulus_gpa": 38.46, "mean_coordination": 3.22, "mean_bond_length_angstrom": 2.521, "formation_energy_ev_per_atom": 0.09, "bulk_modulus_gpa": 28.472, "shear_modulus_gpa": 15.084, "failures": [], "structure_from_the_learned_potential": {"cubic_cell_side_angstrom": 14.189, "positions_angstrom": {"Ge": [[7.278, 3.045, 6.193], [0.278, 1.343, 9.698], [11.045, 4.632, 13.414], [10.284, 11.858, 13.896], [4.109, 4.079, 3.623], [13.906, 3.366, 11.047], [6.103, 6.968, 7.46], [9.459, 8.692, 9.464], [8.29, 13.104, 0.781], [0.166, 12.925, 6.874], [8.295, 9.64, 6.112], [1.053, 5.836, 0.617], [4.874, 0.182, 2.605], [10.708, 5.657, 11.141], [7.552, 7.167, 9.523], [14.064, 2.21, 0.525], [1.269, 6.424, 2.935], [12.642, 10.722, 9.595], [4.514, 7.402, 0.508], [9.207, 4.653, 1.168], [7.324, 11.08, 7.889], [0.587, 11.863, 9.095], [3.886, 13.995, 8.544], [12.783, 9.45, 7.549], [1.229, 13.916, 4.766], [13.822, 12.758, 12.585], [4.242, 10.892, 10.665]], "Si": [[0.073, 7.245, 10.456], [5.036, 10.42, 8.434], [7.679, 10.824, 11.736], [13.509, 2.879, 2.788], [10.926, 1.064, 12.467], [8.81, 10.935, 9.721], [13.001, 0.43, 8.004], [8.806, 5.155, 9.646], [10.843, 14.121, 8.743], [1.234, 12.176, 3.105], [0.162, 7.636, 8.107], [7.125, 12.819, 4.5], [13.45, 1.096, 4.293], [10.804, 8.089, 11.352], [11.905, 6.528, 2.538], [6.011, 7.493, 11.422], [13.364, 12.64, 2.072], [1.002, 13.493, 10.773], [12.523, 2.741, 12.936], [4.193, 8.145, 8.283], [7.307, 13.191, 6.833], [5.004, 4.597, 9.817], [0.151, 13.983, 0.409], [4.131, 6.782, 10.246], [12.875, 5.338, 10.083], [10.794, 12.181, 10.012], [13.814, 10.391, 13.144], [2.116, 6.485, 11.444], [1.78, 3.63, 0.055], [5.704, 9.7, 12.186], [11.467, 12.998, 12.123], [12.961, 9.071, 11.34], [1.812, 4.157, 11.942], [2.341, 7.401, 13.585]], "Te": [[3.583, 13.437, 11.238], [2.301, 7.539, 6.724], [1.984, 10.109, 4.158], [13.123, 5.493, 7.561], [2.488, 13.203, 1.077], [3.866, 6.951, 3.112], [4.071, 3.212, 1.018], [7.507, 0.909, 3.58], [7.171, 7.455, 5.135], [5.473, 9.87, 0.502], [12.77, 6.564, 0.051], [5.093, 4.507, 7.261], [7.157, 3.68, 10.837], [6.252, 5.895, 13.407], [2.139, 1.664, 7.876], [11.61, 13.753, 3.473], [9.398, 4.459, 7.328], [3.774, 2.841, 11.128], [6.864, 4.512, 3.849], [11.241, 4.106, 3.103], [12.588, 2.261, 6.34], [9.579, 7.264, 2.123], [7.506, 13.22, 12.365], [9.312, 9.367, 13.161], [9.56, 0.144, 6.595], [12.592, 11.3, 5.742], [3.499, 1.072, 4.807], [13.632, 8.116, 3.723], [6.316, 0.693, 8.441], [10.126, 1.881, 10.207], [9.007, 11.113, 4.107], [5.122, 11.769, 3.516], [12.223, 10.554, 1.065], [1.823, 9.79, 14.182], [1.92, 9.861, 10.189], [9.494, 1.316, 0.341], [10.469, 8.225, 7.065], [0.972, 4.186, 4.2], [3.678, 11.919, 6.949]]}}, "structure_relaxed_by_dft": {"cubic_cell_side_angstrom": 14.157, "positions_angstrom": {"Ge": [[7.256, 3.045, 6.105], [0.257, 1.391, 9.686], [10.977, 4.648, 13.41], [10.219, 11.796, 13.97], [4.065, 4.205, 3.636], [13.845, 3.373, 11.084], [6.138, 6.92, 7.36], [9.494, 8.644, 9.431], [8.159, 13.212, 0.774], [0.125, 12.916, 6.798], [8.354, 9.537, 6.08], [1.112, 5.896, 0.772], [4.828, 0.061, 2.622], [10.661, 5.647, 11.124], [7.543, 7.175, 9.43], [13.989, 2.234, 0.563], [1.143, 6.403, 3.146], [12.644, 10.662, 9.59], [4.861, 7.35, 0.761], [9.019, 4.775, 1.069], [7.349, 10.974, 7.826], [0.594, 11.849, 9.017], [3.897, 14.016, 8.51], [12.764, 9.406, 7.53], [1.19, 13.944, 4.727], [13.752, 12.736, 12.558], [4.259, 10.892, 10.576]], "Si": [[0.091, 7.23, 10.508], [5.046, 10.379, 8.343], [7.693, 10.821, 11.644], [13.39, 2.882, 2.811], [10.871, 1.064, 12.436], [8.846, 10.897, 9.65], [12.976, 0.468, 7.963], [8.768, 5.141, 9.589], [10.837, 14.048, 8.677], [1.182, 12.177, 3.091], [0.209, 7.606, 8.152], [7.165, 12.62, 4.422], [13.333, 1.106, 4.299], [10.781, 8.083, 11.392], [11.742, 6.461, 2.568], [6.049, 7.512, 11.331], [13.3, 12.646, 2.055], [0.97, 13.474, 10.736], [12.448, 2.738, 12.953], [4.237, 8.09, 8.262], [7.259, 13.067, 6.745], [5.002, 4.552, 9.752], [0.118, 13.988, 0.399], [4.139, 6.734, 10.231], [12.841, 5.343, 10.086], [10.802, 12.142, 9.991], [13.875, 10.354, 13.154], [2.156, 6.501, 11.544], [1.745, 3.678, 0.142], [5.725, 9.71, 12.085], [11.365, 12.943, 12.134], [12.955, 9.048, 11.372], [1.783, 4.184, 11.985], [2.585, 7.335, 13.706]], "Te": [[3.562, 13.402, 11.205], [2.319, 7.503, 6.734], [1.8, 10.116, 4.203], [13.207, 5.43, 7.57], [2.459, 13.208, 1.033], [3.654, 7.019, 3.347], [4.083, 3.332, 1.026], [7.488, 0.778, 3.546], [7.052, 7.569, 5.007], [5.53, 10.044, 0.389], [12.738, 6.542, 0.127], [5.024, 4.454, 7.157], [7.153, 3.528, 10.644], [6.741, 6.139, 13.295], [2.172, 1.778, 7.92], [11.514, 13.669, 3.488], [9.372, 4.502, 7.247], [3.808, 2.89, 11.229], [6.843, 4.367, 3.678], [11.069, 4.026, 3.118], [12.338, 2.256, 6.3], [9.46, 7.309, 2.126], [7.568, 13.236, 12.236], [9.226, 9.343, 13.177], [9.516, 0.07, 6.522], [12.45, 11.295, 5.781], [3.514, 1.025, 4.809], [13.31, 7.994, 3.876], [6.375, 0.673, 8.344], [10.184, 1.89, 10.123], [9.057, 10.909, 3.986], [5.114, 11.555, 3.547], [12.255, 10.494, 1.083], [1.997, 9.772, 14.102], [1.949, 9.878, 10.055], [9.384, 1.429, 0.297], [10.486, 8.069, 7.046], [1.03, 4.004, 4.199], [3.751, 11.96, 6.836]]}}, "run_times": ["melt and quench on a learned NEP in LAMMPS, and an anneal on PET-MAD-S 1.6, 6 runs (100 atoms): 1,394 to 1,851 s each on 4 vCPUs (AMD EPYC).", "r²SCAN+rVV10 relaxation in VASP, 6 runs (100 atoms): 436 to 1,188 s each on 16 vCPUs (AMD EPYC).", "r²SCAN response to a field in VASP, 3 runs (100 atoms): 1,317 to 2,815 s each on 16 vCPUs (AMD EPYC).", "r²SCAN+rVV10 force constants in VASP, 3 runs (100 atoms): 458 to 787 s each on 16 vCPUs (AMD EPYC, Intel Xeon).", "r²SCAN+rVV10 elastic constants in VASP, 6 runs (100 atoms): 558 to 1,125 s each on 16 vCPUs (AMD EPYC, Intel Xeon).", "HSE06 levels in VASP, 4 runs (100 atoms): 148 to 250 s each on 16 vCPUs (AMD EPYC, Intel Xeon).", "r²SCAN optical spectrum in VASP, 4 runs (100 atoms): 402 to 775 s each on 16 vCPUs (AMD EPYC, Intel Xeon).", "r²SCAN response to a field in VASP, with no result: 106 s on 16 vCPUs (AMD EPYC)."]}